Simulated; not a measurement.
{"molecule": "GeMe2(OH)2", "what": "How dihydroxydimethylgermane ionises, takes up an electron and breaks into ions, in the gas", "formula": "C2H8GeO2", "ligands": {"Me": "methyl", "OH": "hydroxo"}, "about": "Each species is calculated as one molecule in vacuum, in its lowest form found. Molecules are chosen to fill series, and some have never been made.", "series": ["The ions of MMe2(OH)2, in the gas", "The ions of Ge(OH)2X2, in the gas", "The ions of GeMe2X2, in the gas", "The ions of GeMeₙ(OH)2, in the gas", "The ions of GeMe₄₋ₙ(OH)ₙ, in the gas", "The ions of GeMe2(OH)ₙ, in the gas", "Ions by the loss of Me from MMe2(OH)2, in the gas", "Ions by the loss of X from Ge(OH)2X2, in the gas", "Ions by the loss of Me from GeMe2X2, in the gas", "Ions by the loss of Me from GeMe₄₋ₙ(OH)ₙ, in the gas", "Ions by the loss of Me from GeMe2(OH)ₙ, in the gas", "Ions by the loss of OH from MMe2(OH)2, in the gas", "Ions by the loss of OH from Ge(OH)2X2, in the gas", "Ions by the loss of X from GeMe2X2, in the gas", "Ions by the loss of OH from GeMeₙ(OH)2, in the gas", "Ions by the loss of OH from GeMe₄₋ₙ(OH)ₙ, in the gas"], "method": {"program": "PySCF 2.15.1, with density fitting. Our own code converges most of its orbitals, by direct minimisation, moves the atoms, and does some of its sums in a faster order.", "structures": "Relaxed in ωB97X-D3(BJ) and def2-TZVP (def2-SVP on C and H past 12 atoms), with core potentials beyond Kr, and with diffuse s and p functions for an anion. Differences of its forces gave the harmonic vibrations. Hirshfeld's charges and spins rest on spherical, spin-restricted Hartree–Fock atoms in their ground configurations, with fractional fillings.", "search": "A neutral's shapes, conformers and spins were searched with the learned potential OrbMol-v2, and then with DFT. Each ion was relaxed in its likely spins, first in def2-SVP, from the neutral's structure, from forms that the potential proposed and, with up to 8 atoms, from stretched and bent ones. It's the lowest form that any start reached, even if its bonds changed. Other isomers weren't searched for, and may lie lower.", "energies": "Differences of single points on those structures, with all electrons and scalar relativity (X2C), in x2c-TZVPPall with diffuse s, p and d functions (on H, x2c-TZVPall with a diffuse s). Each electronic state is the lowest found in ωB97X-D3(BJ), and the other methods start from it. Open shells are unrestricted, and so is a singlet where that was found to lower it. The main method is ωB97M-V, whose VV10 term is added after convergence, and B2GP-PLYP is a double hybrid. Each species has the spin that is lowest in ωB97M-V, unless all three other functionals put another lower. PBE0, and r²SCAN more so, tend to spread a hole or an extra electron too widely, which makes such ions too stable. An anion counts only if it holds its electron, in ωB97M-V and at its own structure, since the energy of one that doesn't depends on the basis.", "CCSD(T)": "On BHandHLYP's determinant of the same state, in x2c-QZVPPall with diffuse s to f functions (on H, x2c-TZVPPall with diffuse s and p). The empty orbitals are cut to the natural ones with fillings over about 10⁻⁴, and MP2 adds the rest. The valence is correlated, with the outer core of groups 1 to 12 and the filled d shell of groups 13 and 14. It isn't extrapolated to a complete basis.", "shared_terms": "Every method's value includes the same spin–orbit shift, from two-component X2C with Boettger's screening, in a split-valence basis, with 30% exact and 70% non-collinear Slater exchange, whose spin part is scaled where a transition metal's spin would otherwise change. In tests that scaling itself lowered a state by up to 0.14 eV (2% of an ionisation energy), and which states had it isn't recorded. The shift can also miss much of a degenerate level's lowering, which matters most in small radicals of heavy metals. Adiabatic values and thresholds are for 0 K, with the same unscaled zero-point energies. Vertical ones have none. An affinity is positive where the anion lies below the neutral.", "neutrals_whose_search_was_refined_in_PBE0-D3(BJ)_in_dft": ["GeMe2(OH)2", "GeMe(OH)2", "CH3", "GeMe2(OH)", "OH"]}, "checks_against_measurements": ["On 58 measured vertical ionisation energies of main-group molecules (all closed-shell, and mostly halides, hydrides and organics), ωB97M-V is off by a mean of 0.14 eV (1.3%), which passes the limit of 3% that was set beforehand, as do its trends. It had no case like this one, so this counts as unchecked.", "On 34 measured adiabatic ionisation energies of main-group molecules (mostly small hydrides, halides and alkyls, and none of Ga, In, Sn or Zn), ωB97M-V is off by a mean of 0.16 eV (1.6%), which passes the limit of 3% that was set beforehand, as do its trends. It had no case like this one, so this counts as unchecked.", "On 16 measured thresholds of dissociative ionisation (of halomethanes, three hydrides and three carbonyls), ωB97M-V is off by a mean of 0.25 eV (2.1%), which passes the limit of 3% that was set beforehand, as do its trends. It had no case like this one, so this counts as unchecked.", "Vertical affinities and the other thresholds have no check of their own."], "check_of_the_search": "120 of these molecules, of up to 25 atoms, were drawn at random and calculated again from other starts, with twice the search. Of 63 main-group ones, 59 kept their ionisation energies and adiabatic affinity within 0.05 eV (about 0.5% of an ionisation energy), and in 1 a value changed by over 0.2 eV or only one search found the ion. Of 57 with a transition metal, 54 kept their ionisation energies and adiabatic affinity within 0.05 eV (about 0.5% of an ionisation energy), and in none a value changed by over 0.2 eV or only one search found the ion.", "check_in_a_second_code": "Psi4 1.11 repeated ωB97M-V's single points for 56 small molecules drawn at random, from its own first guess and with no search for the electronic state. Of 99 adiabatic ionisation energies and affinities, 88 agree within 0.02 eV (about 0.2% of an ionisation energy, or 1% of an affinity), and 9 differ by over 0.1 eV. In 8 of those Psi4's total energies are the higher, as they would be if it stopped in a higher state. The median difference is 0.3 meV. ", "ionisation": {"vertical_ionisation_energy": {"eV": {"ωB97M-V": 10.47, "PBE0-D3(BJ)": 10.13, "r²SCAN-D4": 9.82, "B2GP-PLYP-D3(BJ)": 10.52, "CCSD(T)": 10.64}, "agreement": "They agree on its sign, and span 0.82 eV (8% of ωB97M-V's).", "of_which_eV": {"spin–orbit": 0.0}}, "adiabatic_ionisation_energy": {"eV": {"ωB97M-V": 9.56, "PBE0-D3(BJ)": 9.39, "r²SCAN-D4": 9.23, "B2GP-PLYP-D3(BJ)": 9.53, "CCSD(T)": 9.65}, "agreement": "They agree on its sign, and span 0.42 eV (4% of ωB97M-V's).", "of_which_eV": {"zero-point": -0.06, "spin–orbit": 0.0}}, "the_ion's_relaxation_from_the_neutral's_structure_in_ωB97M-V_eV": -0.85, "the_orbital_that_is_emptied_in_ωB97M-V": {"percent_on": {"C 2p": 44, "O 2p": 40, "Ge 4p": 6, "H 1s": 4}, "rms_radius_Å": 2.0, "without_that_electron_it_is_a": "doublet"}}, "attachment": {"notes": ["At the neutral's structure, GeMe2(OH)2⁻ isn't bound in these calculations, so no vertical affinity is given.", "No form of GeMe2(OH)2⁻ was found that holds its electron and lies less than 1 eV above GeMe2(OH)2, in ωB97X-D3(BJ) and without zero-point energy."]}, "breaking": {"a_threshold_is": "The least energy that an electron has to bring, for two parts at rest in their lowest forms. An ion can appear later than that, since no barrier or rate of breaking is calculated, and attachment happens only at the molecule's resonances, which aren't calculated either. A negative threshold means that the step gives out energy. To break a bond into neutrals or an ion pair, an electron usually has to excite the molecule first, which can take several eV more than the energy given. Only the breaks that are listed were calculated, and another, such as one within a ligand or the loss of H2 or HX, may need less.", "breaks": [{"parts": [{"species": "GeMe(OH)2", "name": "dihydroxo(methyl)germanium", "spins": {"GeMe(OH)2": "doublet", "GeMe(OH)2⁺": "singlet", "GeMe(OH)2⁻": "singlet"}, "in_ωB97M-V_eV": {"adiabatic ionisation energy": 6.91, "adiabatic electron affinity": 1.88}}, {"species": "CH3", "name": "methyl radical", "spins": {"CH3": "doublet", "CH3⁺": "singlet", "CH3⁻": "singlet"}, "in_ωB97M-V_eV": {"adiabatic ionisation energy": 9.74, "adiabatic electron affinity": 0.05}}], "thresholds": [{"bond dissociation energy at 0 K": "GeMe2(OH)2 → GeMe(OH)2 + CH3", "eV": {"ωB97M-V": 3.42, "PBE0-D3(BJ)": 3.32, "r²SCAN-D4": 3.12, "B2GP-PLYP-D3(BJ)": 3.39, "CCSD(T)": 3.49}, "agreement": "They agree on its sign, and span 0.37 eV (11% of ωB97M-V's).", "of_which_eV": {"zero-point": -0.21, "spin–orbit": 0.0}}, {"dissociative ionisation": "e⁻ + GeMe2(OH)2 → GeMe(OH)2⁺ + CH3 + 2 e⁻", "eV": {"ωB97M-V": 10.33, "PBE0-D3(BJ)": 10.26, "r²SCAN-D4": 10.15, "B2GP-PLYP-D3(BJ)": 10.28, "CCSD(T)": 10.4}, "agreement": "They agree on its sign, and span 0.25 eV (2% of ωB97M-V's).", "of_which_eV": {"zero-point": -0.16, "spin–orbit": 0.0}, "dissociation_energy_of_GeMe2(OH)2⁺_into_these_in_ωB97M-V_eV": 0.77}, {"dissociative ionisation": "e⁻ + GeMe2(OH)2 → GeMe(OH)2 + CH3⁺ + 2 e⁻", "eV": {"ωB97M-V": 13.15, "PBE0-D3(BJ)": 13.31, "r²SCAN-D4": 13.27, "B2GP-PLYP-D3(BJ)": 13.16, "CCSD(T)": 13.3}, "agreement": "They agree on its sign, and span 0.16 eV (1% of ωB97M-V's).", "of_which_eV": {"zero-point": -0.17, "spin–orbit": 0.0}, "dissociation_energy_of_GeMe2(OH)2⁺_into_these_in_ωB97M-V_eV": 3.59}, {"dissociative attachment": "e⁻ + GeMe2(OH)2 → GeMe(OH)2⁻ + CH3", "eV": {"ωB97M-V": 1.53, "PBE0-D3(BJ)": 1.59, "r²SCAN-D4": 1.4, "B2GP-PLYP-D3(BJ)": 1.58, "CCSD(T)": 1.6}, "agreement": "They agree on its sign, and span 0.20 eV (13% of ωB97M-V's).", "of_which_eV": {"zero-point": -0.25, "spin–orbit": 0.0}}, {"dissociative attachment": "e⁻ + GeMe2(OH)2 → GeMe(OH)2 + CH3⁻", "eV": {"ωB97M-V": 3.36, "PBE0-D3(BJ)": 3.39, "r²SCAN-D4": 3.25, "B2GP-PLYP-D3(BJ)": 3.44, "CCSD(T)": 3.44}, "agreement": "They agree on its sign, and span 0.19 eV (6% of ωB97M-V's).", "of_which_eV": {"zero-point": -0.24, "spin–orbit": 0.0}}, {"ion pair": "e⁻ + GeMe2(OH)2 → GeMe(OH)2⁺ + CH3⁻ + e⁻", "eV": {"ωB97M-V": 10.28, "PBE0-D3(BJ)": 10.34, "r²SCAN-D4": 10.28, "B2GP-PLYP-D3(BJ)": 10.33, "CCSD(T)": 10.35}, "agreement": "They agree on its sign, and span 0.07 eV (1% of ωB97M-V's).", "of_which_eV": {"zero-point": -0.19, "spin–orbit": 0.0}}]}, {"parts": [{"species": "GeMe2(OH)", "name": "hydroxodimethylgermanium", "spins": {"GeMe2(OH)": "doublet"}, "notes": ["Its ions weren't calculated here."]}, {"species": "OH", "name": "hydroxyl radical", "spins": {"OH": "doublet", "OH⁺": "triplet", "OH⁻": "singlet"}, "in_ωB97M-V_eV": {"adiabatic ionisation energy": 12.98, "adiabatic electron affinity": 1.7}}], "thresholds": [{"bond dissociation energy at 0 K": "GeMe2(OH)2 → GeMe2(OH) + OH", "eV": {"ωB97M-V": 4.58, "PBE0-D3(BJ)": 4.44, "r²SCAN-D4": 4.43, "B2GP-PLYP-D3(BJ)": 4.61, "CCSD(T)": 4.71}, "agreement": "They agree on its sign, and span 0.28 eV (6% of ωB97M-V's).", "of_which_eV": {"zero-point": -0.16, "spin–orbit": 0.0}}, {"dissociative ionisation": "e⁻ + GeMe2(OH)2 → GeMe2(OH) + OH⁺ + 2 e⁻", "eV": {"ωB97M-V": 17.56, "PBE0-D3(BJ)": 17.4, "r²SCAN-D4": 17.42, "B2GP-PLYP-D3(BJ)": 17.54, "CCSD(T)": 17.63}, "agreement": "They agree on its sign, and span 0.23 eV (1% of ωB97M-V's).", "of_which_eV": {"zero-point": -0.2, "spin–orbit": 0.0}, "dissociation_energy_of_GeMe2(OH)2⁺_into_these_in_ωB97M-V_eV": 8.0}, {"dissociative attachment": "e⁻ + GeMe2(OH)2 → GeMe2(OH) + OH⁻", "eV": {"ωB97M-V": 2.88, "PBE0-D3(BJ)": 2.87, "r²SCAN-D4": 2.81, "B2GP-PLYP-D3(BJ)": 2.87, "CCSD(T)": 2.93}, "agreement": "They agree on its sign, and span 0.12 eV (4% of ωB97M-V's).", "of_which_eV": {"zero-point": -0.16, "spin–orbit": 0.0}}]}], "notes": ["Some or all of the channels that give an ion of GeMe2(OH) are missing here, and they may need much less than those given."]}, "structures": [{"species": "GeMe2(OH)2", "spin": "singlet", "in_ωB97X-D3(BJ)": {"parts": [{"part": "Ge", "count": 1, "Hirshfeld_charge_e": 0.52}, {"part": "Me", "count": 2, "distances_Å": {"Ge–C": 1.933}, "Hirshfeld_charge_e": -0.05}, {"part": "OH", "count": 2, "distances_Å": {"Ge–O": 1.787}, "Hirshfeld_charge_e": -0.2}], "angles_degrees": {"C–Ge–C": [117], "C–Ge–O": [104, 112], "O–Ge–O": [108]}, "zero_point_energy_eV": 2.75, "atoms_Å": "Ge 0.000 0.000 0.000; C 1.471 -0.069 -1.251; H 2.110 -0.937 -1.034; H 2.078 0.846 -1.183; H 1.090 -0.168 -2.278; C -1.246 1.464 -0.197; H -0.725 2.423 -0.062; H -2.037 1.390 0.563; H -1.707 1.447 -1.196; O 0.573 0.139 1.687; H 1.185 -0.564 1.930; O -0.806 -1.584 -0.184; H -1.549 -1.695 0.419"}}, {"species": "GeMe2(OH)2⁺", "spin": "doublet", "⟨S²⟩_in_ωB97M-V": 0.76, "starts_relaxed": {"by the learned potential": 28, "by DFT": 3}, "in_ωB97X-D3(BJ)": {"parts": [{"part": "Ge", "count": 1, "Hirshfeld_charge_e": 0.67, "Hirshfeld_spin": 0.12}, {"part": "Me", "count": 1, "distances_Å": {"Ge–C": 2.254}, "Hirshfeld_charge_e": 0.31, "Hirshfeld_spin": 0.64}, {"part": "Me", "count": 1, "distances_Å": {"Ge–C": 1.916}, "Hirshfeld_charge_e": 0.14, "Hirshfeld_spin": 0.09}, {"part": "OH", "count": 2, "distances_Å": {"Ge–O": 1.724}, "Hirshfeld_charge_e": -0.05, "Hirshfeld_spin": 0.08}], "angles_degrees": {"C–Ge–C": [102], "C–Ge–O": [98, 100, 117, 125], "O–Ge–O": [110]}, "zero_point_energy_eV": 2.692, "atoms_Å": "Ge 0.000 0.000 0.000; C 1.560 -0.023 -1.626; H 2.083 -0.940 -1.329; H 2.047 0.934 -1.402; H 0.913 -0.073 -2.511; C -1.083 1.492 -0.521; H -0.467 2.402 -0.503; H -1.890 1.575 0.224; H -1.506 1.328 -1.521; O 1.064 0.242 1.335; H 1.334 -0.547 1.828; O -0.509 -1.653 -0.048; H -1.250 -1.900 -0.620"}}], "run_times": ["ωB97X-D3(BJ) relaxations of a neutral species, with its vibrations, and its single points in four functionals and with spin–orbit coupling, and its ions at that structure, its Hartree–Fock orbitals and its dipole in small fields, in PySCF, 4 runs (2 to 13 atoms): 21 to 483 s each on 4 vCPUs (AMD EPYC, Intel Xeon).", "CCSD(T) in a quadruple-zeta basis, in PySCF, 10 runs (9 to 13 atoms): 90 to 1,854 s each on 16 vCPUs (AMD EPYC, Intel Xeon).", "search over the ions' shapes, conformers and spins, with the learned potential OrbMol-v2, 3 runs (4 to 13 atoms): 24 to 65 s each on 4 vCPUs (AMD EPYC).", "ωB97X-D3(BJ) relaxations of a cation, with its vibrations, and its single points in four functionals and with spin–orbit coupling, in PySCF, 4 runs (2 to 13 atoms): 16 to 768 s each on 4 vCPUs (AMD EPYC).", "ωB97X-D3(BJ) relaxations of an anion, in PySCF (13 atoms): 633 s on 4 vCPUs (AMD EPYC).", "ωB97X-D3(BJ) relaxations of an anion, with its vibrations, and its single points in four functionals and with spin–orbit coupling, in PySCF, 3 runs (2 to 9 atoms): 16 to 527 s each on 4 vCPUs (AMD EPYC).", "CCSD(T) in a quadruple-zeta basis, in PySCF, 6 runs (2 to 4 atoms): 8 to 14 s each on 4 vCPUs (AMD EPYC).", "ωB97X-D3(BJ) relaxations of a neutral species, with its vibrations, and its single points in four functionals and with spin–orbit coupling, in PySCF (11 atoms): 708 s on 4 vCPUs (AMD EPYC)."]}